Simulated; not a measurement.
{"formula": "TiCl2", "space_group": "P-3m1", "property": "relaxed structure and ground state", "method": {"name": "BLYP", "program": "dft", "in_general": "The crystal is relaxed with density functional theory in a plane-wave PAW code, using BLYP, a GGA functional, with spin. DFT starts from a learned potential's guess (PET-MAD or PET-OMat) where that lies near the starting structure, and from the starting structure too where the guess goes far. A few collinear magnetic orders are tried wherever a moment survives, and the relaxation keeps the starting symmetry unless such an order lowers it. All this is at 0 K, for perfectly ordered crystals, without zero-point energy, spin–orbit coupling, a Hubbard U or long-range dispersion forces."}, "caution": "Some of these results are doubtful; see the notes after them.", "structure": {"cell": {"a": 3.669, "c": 11.367}, "sites": [["Ti", "1a", 0, 0, 0], ["Cl", "2d", "1/3", "2/3", 0.1274]], "relaxed_in": "BLYP", "starting_structure": "a calculated one from the Materials Project", "before_relaxation": {"space_group": "P-3m1", "cell": {"a": 3.527, "c": 6.824}, "sites": [["Ti", "1a", 0, 0, 0], ["Cl", "2d", "1/3", "2/3", 0.2195]]}}, "values": {"volume_Å3_per_atom": 44.17, "density_g_per_cm3": 1.49, "formation_energy_eV_per_atom": -1.517, "band_gap_eV": 0.31, "least_direct_gap_eV": 0.38, "magnetic_order": "antiferromagnetic", "net_spin_moment_μB_per_formula_unit": 0.0, "largest_atomic_spin_moment_μB": 1.37}, "notes_on_the_results": {"notes": ["Relaxed TiCl₂: space group P-3m1, 3 atoms in the primitive cell, 44.17 Å³ per atom, 1.49 g/cm³", "Neighbours: Ti has 6 Cl at 2.57 Å [TiCl₆ octahedron]. Cl has 3 Ti at 2.57 Å. The shortest Ti–Ti distance is 3.67 Å.", "The strongest bonds, judged by their lengths, form layers.", "DFT ends in this structure both from the starting structure and from a learned potential's guess.", "Formation energy: −1.517 eV per atom, from hcp Ti (space group P6_3/mmc) and Cl₂ molecules.", "Magnetism: antiferromagnetic, with no net moment. Spins are opposed in 2/3 of the Ti–Ti pairs at 3.67 Å. The spins form alternating (100) layers, 3.2 Å apart. The moments within atomic spheres, whose radii are about 0.4 of each atom's shortest bond and so grow with it, are Ti ±1.37 μB.", "This is the lowest state found from 12 collinear starts. On one structure close to the final one, rougher runs with fewer k-points give the states these energies in meV per Ti, by the share of Ti–Ti pairs that are opposed: this order (2/3 at 3.67 Å, 2/3 at 6.35 Å and none at 11.37 Å), −66; 2/3 at 3.67 Å, 2/3 at 6.35 Å and all at 11.37 Å, −66; 2/3 at 3.67 Å, 1/3 at 6.35 Å and none at 11.37 Å, −61; none at 3.67 Å, none at 6.35 Å and all at 11.37 Å, 0.0; parallel, 0. With each relaxed and with the full k-points, this state lies 60 meV per Ti below parallel spins. In the list, the states at 0.0 and 0 are metals.", "This order strains the crystal by up to 1.8% and shifts atoms by up to 0.03 Å, which is averaged out in the structure above. Before that averaging, Ti has 6 Cl (4 at 2.56 and 2 at 2.58 Å).", "Band gap (BLYP): 0.31 eV, indirect. The least direct gap is 0.38 eV. That is in the zone of the magnetic cell, which is twice as large as the crystal's primitive cell and folds its bands."], "on_the_method": {"caveats": ["Its layers, chains or molecules are all but unbound in this functional, so its volume probably depends on where the relaxation stopped."]}}, "run_times": {"this_calculation": ["BLYP single point, 46 runs: from 3 s (3 atoms, 192 k-points, spin-polarised, cell with vacuum, light settings) to 15 s (12 atoms, 48 k-points, spin-polarised, cell with vacuum, light settings) on 4 vCPUs, summing to 4.8 min.", "BLYP single point, 2 runs (12 atoms, spin-polarised, light settings): 6 s (100 k-points) and 11 s (64 k-points, cell with vacuum) on 16 vCPUs (AMD EPYC).", "BLYP relaxation, unconverged (3 atoms, 726 k-points, 30 steps): 52 s on 4 vCPUs (Intel Xeon).", "BLYP relaxation, 9 runs: from 5 s (3 atoms, 400 k-points, spin-polarised, cell with vacuum, 2 steps) to 29 s (3 atoms, 400 k-points, spin-polarised, 16 steps) on 4 vCPUs (AMD EPYC), summing to 2.2 min.", "BLYP relaxation, 14 runs: from 4 s (6 atoms, 288 k-points, spin-polarised, cell with vacuum, 2 steps) to 65 s (6 atoms, 150 k-points, spin-polarised, cell with vacuum, 10 steps) on 16 vCPUs, summing to 3.6 min.", "BLYP single point with band energies, 3 runs (6 atoms, 288 k-points, spin-polarised, cell with vacuum): from 5 s (bands at 52 k-points) to 12 s (bands at 154 k-points) on 16 vCPUs (AMD EPYC), summing to 26 s.", "Together these used 1.7 vCPU-hours."]}}